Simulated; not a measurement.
{"formula": "Mg6RuZn12", "space_group": "R-3", "property": "Bader charges", "method": {"name": "r²SCAN, with Bader's analysis of the density", "program": "our DFT code", "known_error": "In our tests on over 100 crystals, our DFT code's and VASP's mean charges of an element differed by 0.01 e in the median, and by about 0.3 e at most, in perchlorates, where our DFT code's match a calculation with all the electrons."}, "notes": ["A Bader charge is not an oxidation state: in a salt it's usually smaller, and in an alloy it also counts how the atoms share the space.", "Our own script averages the atoms' charges, and gives any maximum of the density on a bond between two like atoms of a non-metal or metalloid to those atoms.", "Electrons between the atoms, as in an electride, count as an atom's unless the density has a maximum there."], "structure": {"cell": {"a": 9.911, "c": 11.031}, "sites": [["Mg", "18f", 0.0282, 0.4296, 0.7134], ["Ru", "3a", 0, 0, 0], ["Zn", "18f", 0.0458, 0.1744, 0.8125], ["Zn", "18f", 0.053, 0.8696, 0.4037]], "relaxed_in": "r²SCAN", "starting_structure": "a calculated one from the Alexandria database"}, "values": {"mean_charges_e": {"Mg": 1.55, "Ru": -2.08, "Zn": -0.6}, "mean_basin_volumes_Å3": {"Mg": 6.3, "Ru": 26.7, "Zn": 20.7}}, "ground_state": {"method": "r²SCAN", "program": "our DFT code", "energy_above_hull_meV_per_atom": 95, "magnetic_order": "none"}, "run_times": {"this_property": ["Our DFT code, r²SCAN single point with Bader charges (19 atoms, 275 k-points): 19 s on 16 vCPUs (AMD EPYC)."]}}